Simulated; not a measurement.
{"formula": "NaDyCu2F8", "space_group": "I422", "property": "relaxed structure and formation energy", "method": {"name": "r²SCAN", "program": "our DFT code", "known_error": "On compounds of trivalent lanthanides with 4f in the core in our tests, it missed measured volumes by 1.5% and five formation enthalpies by 0.1 eV per atom on average. Its competing phases and elements may have used any of our builds. Put on one zero, their energies agreed within 0.13 meV per atom in nine of ten, but about one magnetic run in fifty ended in another state."}, "notes": ["A learned potential took the relaxation's first steps, and DFT finished it. No distortion of lower symmetry was looked for, except any that an order of spins or orbitals brings, so the crystal may be unstable against one.", "The hull is built from a list of measured and predicted phases of these elements, in the same method. Most of those were relaxed by a learned potential and then loosely by DFT, which in a few left the potential's cell as it was.", "Through its 8 F, Na shares edges with 4 Dy, and corners with 8 Cu. Through its 8 F, Dy shares edges with 4 Na, and corners with 8 Cu. Through its 4 F, Cu shares corners with 4 Na and 4 Dy.", "The formation energy is relative to bcc Na, hcp Dy (taken without spin, though weak 5d moments would lower that metal by about 20 meV per atom in r²SCAN with 4f frozen), fcc Cu and F₂ molecules.", "Our list of phases has no other structure of this formula, so none was compared.", "Dy is calculated as trivalent, with its 4f electrons held in the core, so their moment and levels are left out. Its PAW file is pslibrary's, regenerated with an added f projector that was set by agreement with VASP.", "Holding 4f in the core leaves false steps in formation energy from one lanthanide to the next. The energy above the hull mostly cancels these steps. A frozen 4f shell overstates the lanthanides' contraction. In our r²SCAN tests against measured cells, insulators' volumes were typically 2% too large with Pr or Nd and 1 to 2% too small with Dy to Tm, against 0.5% too large with Y, La or Lu.", "Its gap is called direct or indirect in the zone of the magnetic cell, which is twice as large as the crystal's primitive cell and folds its bands.", "r²SCAN can choose the wrong magnetic order, or give one to a crystal that really has none."], "caution": "Some of these results are doubtful; see the notes after them.", "structure": {"cell": {"a": 5.354, "c": 10.226}, "sites": [["Na", "2a", 0, 0, 0], ["Dy", "2b", 0, 0, 0.5], ["Cu", "4d", 0, 0.5, 0.25], ["F", "16k", 0.1696, 0.3105, 0.6215]], "relaxed_in": "r²SCAN", "before_relaxation": {"source": "a calculated one, made by putting other elements into a structure from the Materials Project or the Crystallography Open Database and relaxing it with the learned potential PET-OMat", "space_group": "I422", "cell": {"a": 5.46, "c": 10.373}, "sites": [["Na", "2a", 0, 0, 0], ["Dy", "2b", 0, 0, 0.5], ["Cu", "4d", 0, 0.5, 0.25], ["F", "16k", 0.1651, 0.3099, 0.621]]}}, "values": {"formation_energy_eV_per_atom": -2.948, "energy_above_hull_meV_per_atom": 0, "band_gap_eV": 2.3, "gap_is_direct": false, "least_direct_gap_eV": 2.36, "density_g_per_cm3": 5.26, "volume_Å3_per_atom": 12.21, "magnetic_order_without_4f_moments": "antiferromagnetic", "kind_of_order_is_decided_in_this_method": true, "net_moment_without_4f_moments_μB_per_formula_unit": 0.0, "dimensions_of_bonding": 3, "is_polar": false, "nearest_neighbours_Å": {"Cu–F": 1.89, "Dy–F": 2.27, "Na–F": 2.39}, "neighbours": {"Na": "8 F at 2.39 Å", "Dy": "8 F at 2.27 Å", "Cu": "4 F at 1.89 Å [CuF₄ square]", "F": "1 Cu at 1.89 Å, 1 Dy at 2.27 Å and 1 Na at 2.39 Å"}, "shortest_distances_of_other_pairs_Å": {"Na–Cu": 3.7, "Dy–Cu": 3.7, "Na–Dy": 3.79, "Cu–Cu": 3.79}, "lowest_mixture_of_other_formulas": [{"formula": "CuF2", "space_group": "P2_1/c", "share_of_atoms": 0.5, "formation_energy_eV_per_atom": -1.833, "structure_is_from": "the Materials Project"}, {"formula": "NaDyF4", "space_group": "P3", "share_of_atoms": 0.5, "formation_energy_eV_per_atom": -4.047, "structure_is_by_analogy": true}], "energy_above_that_mixture_meV_per_atom": -8}, "notes_on_the_results": {"notes": ["The relaxed crystal is itself among the listed phases, one built by analogy with a form of NaErCu₂F₈.", "Without a U, the gap in r²SCAN of a compound with moments on an open d shell can be several times too narrow."]}, "run_times": {"relaxation_and_ground_state": ["The learned potential PET-OMat, first guess at the structure, which DFT may not use (12 atoms): 12 s on 4 vCPUs (Intel Xeon).", "Our DFT code, r²SCAN single point, 13 runs: from 8 s (12 atoms, 75 k-points, light settings) to 51 s (24 atoms, 54 k-points, spin-polarised, light settings) on 4 vCPUs (Intel Xeon), summing to 5.7 min.", "Our DFT code, r²SCAN single point, 3 runs (24 atoms, spin-polarised): from 22 s (64 k-points, light settings) to 30 s (128 k-points) on 16 vCPUs (Intel Xeon), summing to 77 s.", "Our DFT code, r²SCAN relaxation (12 atoms, 75 k-points, spin-polarised, 6 steps): 33 s on 4 vCPUs (Intel Xeon).", "Our DFT code, r²SCAN single point with band energies, 2 runs (24 atoms, 128 k-points, spin-polarised): 26 s (bands at 43 k-points) and 37 s (bands at 22 k-points) on 16 vCPUs (Intel Xeon).", "Together these used 63 vCPU-minutes."]}}